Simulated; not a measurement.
{"formula": "Sr2PtIn2", "space_group": "C2/m", "property": "relaxed structure and formation energy", "method": {"name": "r²SCAN", "program": "our DFT code", "known_error": "On alloys and other crystals with few anions or none in our tests, it missed measured formation enthalpies by 0.05 eV per atom and volumes by 1.5% on average. Its competing phases and elements may have used any of our builds. Put on one zero, their energies agreed within 0.13 meV per atom in nine of ten, but about one magnetic run in fifty ended in another state."}, "notes": ["A learned potential took the relaxation's first steps, and DFT finished it. No distortion of lower symmetry was looked for, except any that an order of spins or orbitals brings, so the crystal may be unstable against one.", "The values with spin–orbit coupling rest on a further run, with no atom moved. All the others leave it out. In our tests on six compounds, our DFT code and VASP differed by 0.01 eV per atom on average in the coupling's effect on the formation energy.", "The hull is built from a list of measured and predicted phases of these elements, in the same method. Most of those were relaxed by a learned potential and then loosely by DFT, which in a few left the potential's cell as it was.", "In our tests the cohesive energies of 22 transition metals missed by 0.4 eV per atom on average, and a compound carries its elements' errors in proportion.", "The states at the Fermi level are averaged over about 0.1 eV.", "A label such as Sr1 counts that element's sites, in the structure's order.", "The formation energy is relative to fcc Sr (ferromagnetic in r²SCAN, unlike the real metal; the moments lower that metal by about 8 meV per Sr atom), fcc Pt and tetragonal In.", "Our list of phases has no other structure of this formula, so none was compared."], "structure": {"cell": {"a": 11.931, "b": 4.449, "c": 12.098, "beta": 113.84}, "sites": [["Sr", "4i", 0.0092, 0, 0.1649], ["Sr", "4i", 0.1927, 0, 0.6228], ["Pt", "4i", 0.3057, 0, 0.1762], ["In", "4i", 0.3161, 0, 0.9444], ["In", "4i", 0.4778, 0, 0.6152]], "relaxed_in": "r²SCAN", "before_relaxation": {"source": "a calculated one from the Alexandria database", "space_group": "C2/m", "cell": {"a": 11.907, "b": 4.487, "c": 12.165, "beta": 113.58}, "sites": [["Sr", "4i", 0.009, 0, 0.1652], ["Sr", "4i", 0.1928, 0, 0.6244], ["Pt", "4i", 0.306, 0, 0.1776], ["In", "4i", 0.3187, 0, 0.9455], ["In", "4i", 0.4758, 0, 0.6144]]}}, "values": {"formation_energy_eV_per_atom": -0.724, "energy_above_hull_meV_per_atom": 35, "cohesive_energy_eV_per_atom": 3.54, "band_gap_eV": 0.0, "states_at_fermi_level_per_eV_per_atom": 0.55, "unenhanced_sommerfeld_coefficient_mJ_per_K2_per_mol_of_atoms": 1.29, "density_g_per_cm3": 6.78, "volume_Å3_per_atom": 29.37, "magnetic_order": "none", "formation_energy_with_spin_orbit_eV_per_atom": -0.712, "band_gap_with_spin_orbit_eV": 0.0, "states_at_fermi_level_with_spin_orbit_per_eV_per_atom": 0.56, "dimensions_of_bonding": 3, "is_polar": false, "nearest_neighbours_Å": {"Pt–In": 2.73, "Sr–Pt": 3.29}, "neighbours": {"Sr1": "3 Pt (2 at 3.34 and 1 at 3.48 Å), 7 In at 3.42 to 3.64 Å and 4 Sr (1 at 3.91, 2 at 4.10 and 1 at 4.17 Å)", "Sr2": "2 Pt at 3.29 Å, 6 In (2 at 3.37, 1 at 3.44 and 3 at 3.56 Å) and 3 Sr (2 at 4.10 and 1 at 4.17 Å)", "Pt": "4 In (2 at 2.73, 1 at 2.79 and 1 at 2.86 Å) and 5 Sr (2 at 3.29, 2 at 3.34 and 1 at 3.48 Å)", "In1": "3 Pt (2 at 2.73 and 1 at 2.86 Å), 2 In at 3.31 Å and 6 Sr (2 at 3.52, 2 at 3.56 and 2 at 3.64 Å)", "In2": "1 Pt at 2.79 Å, 1 In at 3.04 Å and 7 Sr at 3.37 to 3.56 Å"}, "lowest_mixture_of_other_formulas": [{"formula": "Sr2Pt2In", "space_group": "C2/c", "share_of_atoms": 0.5, "formation_energy_eV_per_atom": -0.92, "structure_is_from": "the Materials Project"}, {"formula": "SrIn2", "space_group": "P6_3/mmc", "share_of_atoms": 0.3, "formation_energy_eV_per_atom": -0.621, "structure_is_from": "the Materials Project"}, {"formula": "SrIn", "space_group": "Fdd2", "share_of_atoms": 0.2, "formation_energy_eV_per_atom": -0.564, "structure_is_from": "the Materials Project"}], "energy_above_that_mixture_meV_per_atom": 35}, "notes_on_the_results": {"notes": ["The relaxed crystal is itself among the listed phases, one from Alexandria.", "No moments survive from a start with parallel spins."]}, "run_times": {"relaxation_and_ground_state": ["The learned potential PET-MAD, first guess at the structure, which DFT may not use (10 atoms): 19 s on 4 vCPUs (AMD EPYC).", "Our DFT code, r²SCAN single point, 2 runs (10 atoms): 12 s (135 k-points, light settings) and 21 s (36 k-points, spin-polarised) on 4 vCPUs (AMD EPYC).", "Our DFT code, r²SCAN single point, 2 runs (10 atoms): 15 s (135 k-points, spin-polarised, light settings) and 16 s (400 k-points) on 16 vCPUs (AMD EPYC).", "Our DFT code, r²SCAN relaxation (10 atoms, 144 k-points, 4 steps): 13 s on 16 vCPUs (AMD EPYC).", "Our DFT code, r²SCAN single point with band energies (10 atoms, 180 k-points, bands at 236 k-points): 28 s on 16 vCPUs (AMD EPYC).", "Our DFT code, r²SCAN single point with density of states (10 atoms, 100 k-points, 800-point k-mesh for the density of states): 16 s on 16 vCPUs (AMD EPYC).", "Our DFT code, r²SCAN+SOC single point with density of states (10 atoms, 100 k-points, 800-point k-mesh for the density of states): 71 s on 16 vCPUs (Intel Xeon).", "Together these used 46 vCPU-minutes."]}}